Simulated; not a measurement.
{"subject": "A step of wet etching: the Si–N bond of Si(NH₂)₂–NH in the ring Si(NH₂)₂NH(SiH₂NH), attacked in water by water, helped by H₃PO₄, with 3 further water molecules", "context": "The cluster is a free molecule that stands for one site of silicon nitride, with no lattice to hold it. The etchant is met in hot phosphoric acid. Clusters and etchants are crossed systematically, so this needn't be a workable etch, and one step's rate isn't a film's etch rate.", "cluster_smiles": "N[Si:1]1(N)N[SiH2][NH:2]1", "etchant_smiles": "[OH2:3].OP(O)(O)=O", "numbered_atoms": "1 is the centre, 2 leaves it, and 3 or an atom like it attacks. Protons on N, O, S and halogens are free to move, so the names are of the starting forms.", "total_charge": 0, "method": {"search": "A learned potential (OrbMol-v2), with a correction for the solvent that we fitted to DFT, searched at random for the complexes, intermediates and saddles, with protons passing directly or by way of the other molecules. It kept only paths on which the named etchant breaks the named bond, though a water may bind the centre too, and which leave the cluster's other bonds whole. So an attack by another of the molecules, on another bond or on a capping group may be faster. Most of that search ran on a quicker network that we taught to copy the potential, which then refined the lowest. All structures are closed shells, so no path by way of radicals, or of the solid's own electrons and holes, was searched.", "structures_and_vibrations": "B3LYP-D4 in PySCF, in a C-PCM continuum of water with SMD's radii (but at least 2 Å for metals), then converged the lowest candidates, followed each saddle downhill to both its ends by relaxations in short steps, and gave the vibrations, by differences of its forces. Its basis is def2-SVP on H to F, and def2-TZVP on heavier atoms without the main groups' f functions, with diffuse functions on N, chalcogens and halogens. Every structure, vibration and energy here is from DFT or beyond. ", "energies": "Final energies are single points by PySCF, in the def2-TZVPD basis with density fitting, in SMD's continuum of water at 25 °C, with SMD18's radii for Br and I and at least 2 Å for each metal. Elements past Kr have def2's scalar-relativistic core potentials, and there is no other relativity, no spin–orbit coupling and no counterpoise correction. The second continuum is C-PCM, with 1.2 times the van der Waals radii (1.32 Å for H, and at least 2.4 Å for metals) and no surface tensions. The values in a vacuum are on the same structures. There most ions with two or more negative charges don't bind their last electrons, which only the basis holds in. CCSD(T) is a composite estimate of its basis limit in a vacuum, with ωB97M-V's solvation energy added: Hartree–Fock in quadruple zeta, MP2's correlation extrapolated from triple and quadruple zeta (both by PySCF), and Psi4's DLPNO-CCSD(T) less its local MP2 in triple zeta, with its normal cut-offs, but for a tight one on pairs and looser ones on triples. The bases are jun-cc-pV(n+d)Z for H, B to F and Al to Cl, cc-pwCVnZ for the d block, and aug-cc-pwCVnZ less its highest diffuse shell for the heavier p block, with core potentials from Cu on. The d block's outer cores and the heavier p block's d shells are correlated, and other cores are frozen. On 14 small reactions of ours, the local approximation was 0.014 eV (0.6% of their mean size) from canonical CCSD(T) on average, and at most 0.04 eV (3%), and bound every complex a little too weakly.", "charges_and_bond_orders": "Charges, Wiberg's bond orders (both in intrinsic atomic orbitals) and frontier levels are ωB97M-V's in SMD. Atoms are numbered by their lines in that point's own structure, and angles are in degrees.", "free_energies": "A free energy adds to each method's energy the zero-point and thermal terms of a rigid rotor and harmonic oscillator, with Grimme's free-rotor entropy for soft modes, at 1 mol/L. Each state is the lowest arrangement that was found for it, with no symmetry number or entropy of conformers, so values are for one bond. Changes of conformer and of hydrogen bonds, the moves of protons away from an intermediate's centre or within the reactants' and products' complexes, and a metal's uptake of water are all taken to be fast.", "barriers_and_rates": "The barrier is the largest rise in free energy along the path, from the separate reactants, their complex, or any intermediate that is reached before that rise's top. B3LYP-D4, with estimated thermal terms, judges which minima off the path are so reached. But where such a minimum seemed deep enough to raise the barrier, and its way in lay within about 30 kJ/mol of that top, ωB97M-V at 25 °C settles it for all methods. Every method's barrier is along the path that is lowest by ωB97M-V, which needn't be its own lowest. Rates are Eyring's, with no tunnelling or recrossing. The continuum is that of pure water at 25 °C at every temperature, which is a rough stand-in for a hot or concentrated bath, and its own entropy is counted in the energy. Bringing molecules together costs a gas's entropy here, so a barrier from the separate reactants probably grows too fast with temperature, by roughly 15 kJ/mol in 100 K, and these rates give no reliable activation energy."}, "known_errors": "These calculations missed their check against measurements, in every method. On 31 measured rates of molecules in water, ωB97M-V's barriers are 13 kJ/mol (17%) off on average, which is over a hundredfold in rate. It orders 49 of 53 clearly different pairs of molecules' rates rightly, but its differences are about as far off as the measured ones are large. Against 19 etch rates of Si, Ge and their compounds, each taken as one site's barrier, it's 27 kJ/mol (30%) off, and orders only 16 of 21 clear pairs rightly, so it doesn't predict selectivities. Its 22 activation energies are 30 kJ/mol (51%) too low on average. No molecule tested an oxidation, fluoride's attack on Si, or any bond of Si or Ge but Si–O, and nothing tested HfO₂, ZrO₂, a low-k film or any III–V compound but AlN. For Si–N bonds, ωB97M-V's barriers are 38 kJ/mol (40%) too low on average against six etch rates of silicon nitride, and they wrongly make it faster than silica in dilute HF. Water's own path also runs in such a bath, so a barrier above water's doesn't mean that this etchant slows the step. In our own tests, three new searches in place of the one, with an earlier and less thorough way of following them up, moved 102 barriers by 4 kJ/mol (6%) on average, 13 of them by over 10, and by at most 26. Converging and vibrating the structures again in a triple-zeta basis on every atom moved 21 smaller cases' barriers by 1.2 kJ/mol (1.4%) on average, and by at most 4. The forces leave out the grid's response. Adding it, on a finer grid, moved 34 structures' free energies by 0.3 kJ/mol on average (0.4% of a typical barrier), and by at most 3.", "separate_reactants": {"about": "The zero of every level is the cluster alone at 1 mol/L, and the etchant together with its waters at 1 mol/L, each in the continuum.", "cluster": {"centre": "Si2", "centre's_charge": 1.74, "centre's_neighbours": [{"atoms": "Si2–N6", "group": "NH(Si), which leaves", "length_ang": 1.746, "bond_order": 0.72, "charge": -1.22, "hydrogen_bonds_accepted": 0}, {"atoms": "Si2–N1", "group": "NH₂", "length_ang": 1.708, "bond_order": 0.83, "charge": -1.05, "hydrogen_bonds_accepted": 0, "angle_from_the_leaving_atom": 110}, {"atoms": "Si2–N3", "group": "NH₂", "length_ang": 1.708, "bond_order": 0.83, "charge": -1.05, "hydrogen_bonds_accepted": 0, "angle_from_the_leaving_atom": 123}, {"atoms": "Si2–N4", "group": "NH(Si)", "length_ang": 1.746, "bond_order": 0.72, "charge": -1.22, "hydrogen_bonds_accepted": 0, "angle_from_the_leaving_atom": 86}], "highest_filled_eV": -9.117, "lowest_empty_eV": 0.886}, "etchant_with_its_waters": {"molecules": "H₃PO₄ + 4 H₂O", "highest_filled_eV": -11.133}}, "mechanism": "associative: the centre takes a new group, and the bond breaks afterwards", "lowest_path_found": [{"point": "the reactants' complex", "molecules": "Si₂H₉N₄⁺ + H₂PO₄⁻ + 4 H₂O", "free_energy_at_25_C_kJ_per_mol": {"ωB97M-V": -1.3, "PBE0-D3(BJ)": -14.0, "r²SCAN-D4": -9.8, "LC-ωPBE-D3(BJ)": -10.2, "ωB97M-V in C-PCM": 5.8}, "energy_without_thermal_terms_by_ωB97M-V_kJ_per_mol": -65.8, "centre": "Si2", "centre's_charge": 1.77, "centre's_neighbours": [{"atoms": "Si2–N6", "group": "NH(Si), which leaves", "length_ang": 1.708, "bond_order": 0.82, "charge": -1.19, "hydrogen_bonds_accepted": 0}, {"atoms": "Si2–N1", "group": "NH₂", "length_ang": 1.68, "bond_order": 0.91, "charge": -1.03, "hydrogen_bonds_accepted": 0, "angle_from_the_leaving_atom": 120}, {"atoms": "Si2–N3", "group": "NH₃", "length_ang": 1.81, "bond_order": 0.59, "charge": -0.82, "hydrogen_bonds_accepted": 0, "angle_from_the_leaving_atom": 114}, {"atoms": "Si2–N4", "group": "NH(Si)", "length_ang": 1.749, "bond_order": 0.72, "charge": -1.18, "hydrogen_bonds_accepted": 1, "angle_from_the_leaving_atom": 88}]}, {"point": "saddle 1", "what": "Between the two ends of its descents, Si2–O7 forms.", "unstable_mode_per_cm": "59i", "that_mode_mostly_changes": ["Si2–O7"], "free_energy_at_25_C_kJ_per_mol": {"ωB97M-V": 7.9, "PBE0-D3(BJ)": 1.3, "r²SCAN-D4": 1.8, "LC-ωPBE-D3(BJ)": 2.1, "ωB97M-V in C-PCM": 17.4}, "energy_without_thermal_terms_by_ωB97M-V_kJ_per_mol": -66.1, "centre": "Si2", "centre's_charge": 1.74, "centre's_neighbours": [{"atoms": "Si2–N6", "group": "NH(Si), which leaves", "length_ang": 1.741, "bond_order": 0.76, "charge": -1.19, "hydrogen_bonds_accepted": 1}, {"atoms": "Si2–N1", "group": "NH₂", "length_ang": 1.685, "bond_order": 0.9, "charge": -1.03, "hydrogen_bonds_accepted": 0, "angle_from_the_leaving_atom": 112}, {"atoms": "Si2–N3", "group": "NH₃", "length_ang": 1.825, "bond_order": 0.57, "charge": -0.79, "hydrogen_bonds_accepted": 0, "angle_from_the_leaving_atom": 107}, {"atoms": "Si2–N4", "group": "NH(Si)", "length_ang": 1.746, "bond_order": 0.74, "charge": -1.16, "hydrogen_bonds_accepted": 1, "angle_from_the_leaving_atom": 86}, {"atoms": "Si2–O7", "group": "OH₂", "length_ang": 2.612, "bond_order": 0.11, "charge": -0.79, "hydrogen_bonds_accepted": 0, "angle_from_the_leaving_atom": 166}]}, {"point": "intermediate 1", "what": "an adduct", "molecules": "Si₂H₁₁N₄O⁺ + H₂PO₄⁻ + 3 H₂O", "free_energy_at_25_C_kJ_per_mol": {"ωB97M-V": 0.8, "PBE0-D3(BJ)": -10.0, "r²SCAN-D4": -10.2, "LC-ωPBE-D3(BJ)": -10.7, "ωB97M-V in C-PCM": 18.2}, "energy_without_thermal_terms_by_ωB97M-V_kJ_per_mol": -77.9, "centre": "Si2", "centre's_charge": 1.71, "centre's_neighbours": [{"atoms": "Si2–N6", "group": "NH(Si), which leaves", "length_ang": 1.77, "bond_order": 0.72, "charge": -1.16, "hydrogen_bonds_accepted": 1}, {"atoms": "Si2–N1", "group": "NH₃", "length_ang": 1.865, "bond_order": 0.53, "charge": -0.78, "hydrogen_bonds_accepted": 0, "angle_from_the_leaving_atom": 116}, {"atoms": "Si2–N3", "group": "NH₂", "length_ang": 1.701, "bond_order": 0.87, "charge": -1.02, "hydrogen_bonds_accepted": 0, "angle_from_the_leaving_atom": 130}, {"atoms": "Si2–N4", "group": "NH(Si)", "length_ang": 1.834, "bond_order": 0.61, "charge": -1.18, "hydrogen_bonds_accepted": 1, "angle_from_the_leaving_atom": 82}, {"atoms": "Si2–O15", "group": "OH₂", "length_ang": 1.922, "bond_order": 0.4, "charge": -0.72, "hydrogen_bonds_accepted": 0, "angle_from_the_leaving_atom": 91}]}, {"point": "saddle 2", "what": "Between the two ends of its descents, H29 moves from O13 to O12.", "unstable_mode_per_cm": "321i", "that_mode_mostly_changes": ["O12–H29", "O13–H29"], "free_energy_at_25_C_kJ_per_mol": {"ωB97M-V": -5.4, "PBE0-D3(BJ)": -20.4, "r²SCAN-D4": -24.0, "LC-ωPBE-D3(BJ)": -15.2, "ωB97M-V in C-PCM": -3.8}, "energy_without_thermal_terms_by_ωB97M-V_kJ_per_mol": -78.4, "note": "By ωB97M-V, with the thermal terms, it lies under a neighbouring minimum, and so is no barrier from that side.", "centre": "Si2", "centre's_charge": 1.71, "centre's_neighbours": [{"atoms": "Si2–N6", "group": "NH(Si), which leaves", "length_ang": 1.852, "bond_order": 0.6, "charge": -1.18, "hydrogen_bonds_accepted": 1}, {"atoms": "Si2–N1", "group": "NH₃", "length_ang": 1.981, "bond_order": 0.44, "charge": -0.77, "hydrogen_bonds_accepted": 0, "angle_from_the_leaving_atom": 173}, {"atoms": "Si2–N3", "group": "NH₂", "length_ang": 1.75, "bond_order": 0.75, "charge": -0.99, "hydrogen_bonds_accepted": 1, "angle_from_the_leaving_atom": 97}, {"atoms": "Si2–N4", "group": "NH(Si)", "length_ang": 1.746, "bond_order": 0.78, "charge": -1.18, "hydrogen_bonds_accepted": 0, "angle_from_the_leaving_atom": 83}, {"atoms": "Si2–O13", "group": "OH₂", "length_ang": 1.743, "bond_order": 0.56, "charge": -0.76, "hydrogen_bonds_accepted": 0, "angle_from_the_leaving_atom": 95}], "other_changing_bonds": [{"atoms": "O12–H29", "length_ang": 1.271, "bond_order": 0.36}, {"atoms": "O13–H29", "length_ang": 1.143, "bond_order": 0.47}]}, {"point": "intermediate 2", "what": "an adduct", "molecules": "Si₂H₁₀N₄O + H₃PO₄ + 3 H₂O", "free_energy_at_25_C_kJ_per_mol": {"ωB97M-V": -26.6, "PBE0-D3(BJ)": -42.3, "r²SCAN-D4": -43.1, "LC-ωPBE-D3(BJ)": -40.0, "ωB97M-V in C-PCM": -17.1}, "energy_without_thermal_terms_by_ωB97M-V_kJ_per_mol": -101.8, "centre": "Si2", "centre's_charge": 1.72, "centre's_neighbours": [{"atoms": "Si2–N6", "group": "NH(Si), which leaves", "length_ang": 1.856, "bond_order": 0.59, "charge": -1.17, "hydrogen_bonds_accepted": 1}, {"atoms": "Si2–N1", "group": "NH₂", "length_ang": 1.765, "bond_order": 0.72, "charge": -0.96, "hydrogen_bonds_accepted": 1, "angle_from_the_leaving_atom": 97}, {"atoms": "Si2–N3", "group": "NH₃", "length_ang": 1.979, "bond_order": 0.43, "charge": -0.77, "hydrogen_bonds_accepted": 0, "angle_from_the_leaving_atom": 170}, {"atoms": "Si2–N4", "group": "NH(Si)", "length_ang": 1.789, "bond_order": 0.68, "charge": -1.16, "hydrogen_bonds_accepted": 1, "angle_from_the_leaving_atom": 82}, {"atoms": "Si2–O15", "group": "OH", "length_ang": 1.691, "bond_order": 0.69, "charge": -0.87, "hydrogen_bonds_accepted": 1, "angle_from_the_leaving_atom": 99}]}, {"point": "saddle 3", "what": "Between the two ends of its descents, H28 moves from O10 to N1.", "unstable_mode_per_cm": "345i", "that_mode_mostly_changes": ["N1–H28", "O10–H28"], "free_energy_at_25_C_kJ_per_mol": {"ωB97M-V": -25.1, "PBE0-D3(BJ)": -41.4, "r²SCAN-D4": -43.0, "LC-ωPBE-D3(BJ)": -39.2, "ωB97M-V in C-PCM": -13.1}, "energy_without_thermal_terms_by_ωB97M-V_kJ_per_mol": -97.0, "centre": "Si2", "centre's_charge": 1.73, "centre's_neighbours": [{"atoms": "Si2–N6", "group": "NH(Si), which leaves", "length_ang": 1.84, "bond_order": 0.6, "charge": -1.17, "hydrogen_bonds_accepted": 1}, {"atoms": "Si2–N1", "group": "NH₂", "length_ang": 1.78, "bond_order": 0.68, "charge": -0.93, "hydrogen_bonds_accepted": 1, "angle_from_the_leaving_atom": 97}, {"atoms": "Si2–N3", "group": "NH₃", "length_ang": 2.002, "bond_order": 0.43, "charge": -0.77, "hydrogen_bonds_accepted": 0, "angle_from_the_leaving_atom": 170}, {"atoms": "Si2–N4", "group": "NH(Si)", "length_ang": 1.784, "bond_order": 0.7, "charge": -1.16, "hydrogen_bonds_accepted": 1, "angle_from_the_leaving_atom": 82}, {"atoms": "Si2–O15", "group": "OH", "length_ang": 1.685, "bond_order": 0.69, "charge": -0.87, "hydrogen_bonds_accepted": 1, "angle_from_the_leaving_atom": 96}], "other_changing_bonds": [{"atoms": "N1–H28", "length_ang": 1.429, "bond_order": 0.31}, {"atoms": "O10–H28", "length_ang": 1.115, "bond_order": 0.53}]}, {"point": "intermediate 3", "what": "an adduct", "molecules": "Si₂H₁₁N₄O⁺ + H₂PO₄⁻ + 3 H₂O", "free_energy_at_25_C_kJ_per_mol": {"ωB97M-V": -54.4, "PBE0-D3(BJ)": -62.8, "r²SCAN-D4": -66.8, "LC-ωPBE-D3(BJ)": -61.4, "ωB97M-V in C-PCM": -43.5}, "energy_without_thermal_terms_by_ωB97M-V_kJ_per_mol": -141.9, "centre": "Si2", "centre's_charge": 1.74, "centre's_neighbours": [{"atoms": "Si2–N6", "group": "NH(Si), which leaves", "length_ang": 1.861, "bond_order": 0.59, "charge": -1.16, "hydrogen_bonds_accepted": 1}, {"atoms": "Si2–N1", "group": "NH₃", "length_ang": 1.863, "bond_order": 0.53, "charge": -0.79, "hydrogen_bonds_accepted": 0, "angle_from_the_leaving_atom": 95}, {"atoms": "Si2–N3", "group": "NH₃", "length_ang": 1.986, "bond_order": 0.43, "charge": -0.77, "hydrogen_bonds_accepted": 0, "angle_from_the_leaving_atom": 173}, {"atoms": "Si2–N4", "group": "NH(Si)", "length_ang": 1.736, "bond_order": 0.8, "charge": -1.18, "hydrogen_bonds_accepted": 0, "angle_from_the_leaving_atom": 83}, {"atoms": "Si2–O13", "group": "OH", "length_ang": 1.656, "bond_order": 0.75, "charge": -0.92, "hydrogen_bonds_accepted": 0, "angle_from_the_leaving_atom": 99}]}, {"point": "saddle 4", "what": "Between the two ends of its descents, H34 moves from O12 to N4.", "unstable_mode_per_cm": "743i", "that_mode_mostly_changes": ["N4–H34", "O12–H34"], "free_energy_at_25_C_kJ_per_mol": {"ωB97M-V": -56.6, "PBE0-D3(BJ)": -69.7, "r²SCAN-D4": -75.4, "LC-ωPBE-D3(BJ)": -70.2, "ωB97M-V in C-PCM": -36.7}, "energy_without_thermal_terms_by_ωB97M-V_kJ_per_mol": -130.6, "note": "By ωB97M-V, with the thermal terms, it lies under a neighbouring minimum, and so is no barrier from that side.", "centre": "Si2", "centre's_charge": 1.75, "centre's_neighbours": [{"atoms": "Si2–N6", "group": "NH(Si), which leaves", "length_ang": 1.73, "bond_order": 0.81, "charge": -1.18, "hydrogen_bonds_accepted": 0}, {"atoms": "Si2–N1", "group": "NH₃", "length_ang": 1.972, "bond_order": 0.44, "charge": -0.77, "hydrogen_bonds_accepted": 0, "angle_from_the_leaving_atom": 90}, {"atoms": "Si2–N3", "group": "NH₃", "length_ang": 1.863, "bond_order": 0.53, "charge": -0.79, "hydrogen_bonds_accepted": 0, "angle_from_the_leaving_atom": 119}, {"atoms": "Si2–N4", "group": "NH(Si)", "length_ang": 1.898, "bond_order": 0.55, "charge": -1.1, "hydrogen_bonds_accepted": 1, "angle_from_the_leaving_atom": 82}, {"atoms": "Si2–O15", "group": "OH", "length_ang": 1.648, "bond_order": 0.77, "charge": -0.92, "hydrogen_bonds_accepted": 0, "angle_from_the_leaving_atom": 132}], "other_changing_bonds": [{"atoms": "N4–H34", "length_ang": 1.369, "bond_order": 0.35}, {"atoms": "O12–H34", "length_ang": 1.153, "bond_order": 0.49}]}, {"point": "intermediate 4", "what": "an adduct", "molecules": "Si₂H₁₂N₄O²⁺ + HPO₄²⁻ + 3 H₂O", "energy_without_thermal_terms_by_ωB97M-V_kJ_per_mol": -161.3, "note": "It's the same molecule as intermediate 5, but for its conformer and any protons away from the centre, with a like group named as the one that leaves. So no saddle need be crossed between them.", "centre": "Si2", "centre's_charge": 1.76, "centre's_neighbours": [{"atoms": "Si2–N6", "group": "NH(Si), which leaves", "length_ang": 1.724, "bond_order": 0.81, "charge": -1.18, "hydrogen_bonds_accepted": 0}, {"atoms": "Si2–N1", "group": "NH₃", "length_ang": 1.936, "bond_order": 0.47, "charge": -0.77, "hydrogen_bonds_accepted": 0, "angle_from_the_leaving_atom": 93}, {"atoms": "Si2–N3", "group": "NH₃", "length_ang": 1.837, "bond_order": 0.56, "charge": -0.81, "hydrogen_bonds_accepted": 0, "angle_from_the_leaving_atom": 117}, {"atoms": "Si2–N4", "group": "NH₂(Si)", "length_ang": 2.017, "bond_order": 0.43, "charge": -0.96, "hydrogen_bonds_accepted": 0, "angle_from_the_leaving_atom": 80}, {"atoms": "Si2–O13", "group": "OH", "length_ang": 1.628, "bond_order": 0.81, "charge": -0.93, "hydrogen_bonds_accepted": 0, "angle_from_the_leaving_atom": 130}]}, {"point": "intermediate 5", "what": "an adduct", "molecules": "Si₂H₁₂N₄O²⁺ + HPO₄²⁻ + 3 H₂O", "free_energy_at_25_C_kJ_per_mol": {"ωB97M-V": -76.2, "PBE0-D3(BJ)": -85.5, "r²SCAN-D4": -88.8, "LC-ωPBE-D3(BJ)": -87.1, "ωB97M-V in C-PCM": -62.1}, "energy_without_thermal_terms_by_ωB97M-V_kJ_per_mol": -160.4, "note": "It's the same molecule as intermediate 4, but for its conformer and any protons away from the centre, with a like group named as the one that leaves. So no saddle need be crossed between them.", "centre": "Si2", "centre's_charge": 1.76, "centre's_neighbours": [{"atoms": "Si2–N6", "group": "NH₂(Si), which leaves", "length_ang": 2.04, "bond_order": 0.41, "charge": -0.97, "hydrogen_bonds_accepted": 0}, {"atoms": "Si2–N1", "group": "NH₃", "length_ang": 1.844, "bond_order": 0.56, "charge": -0.8, "hydrogen_bonds_accepted": 0, "angle_from_the_leaving_atom": 90}, {"atoms": "Si2–N3", "group": "NH₃", "length_ang": 1.92, "bond_order": 0.49, "charge": -0.78, "hydrogen_bonds_accepted": 0, "angle_from_the_leaving_atom": 174}, {"atoms": "Si2–N4", "group": "NH(Si)", "length_ang": 1.72, "bond_order": 0.83, "charge": -1.17, "hydrogen_bonds_accepted": 0, "angle_from_the_leaving_atom": 80}, {"atoms": "Si2–O13", "group": "OH", "length_ang": 1.628, "bond_order": 0.8, "charge": -0.94, "hydrogen_bonds_accepted": 0, "angle_from_the_leaving_atom": 95}]}, {"point": "saddle 5", "what": "Between the two ends of its descents, H17 moves from N1 to O8.", "unstable_mode_per_cm": "907i", "that_mode_mostly_changes": ["N1–H17", "O8–H17"], "free_energy_at_25_C_kJ_per_mol": {"ωB97M-V": -79.6, "PBE0-D3(BJ)": -89.6, "r²SCAN-D4": -95.0, "LC-ωPBE-D3(BJ)": -90.2, "ωB97M-V in C-PCM": -69.5}, "energy_without_thermal_terms_by_ωB97M-V_kJ_per_mol": -151.3, "note": "By ωB97M-V, with the thermal terms, it lies under a neighbouring minimum, and so is no barrier from that side.", "centre": "Si2", "centre's_charge": 1.75, "centre's_neighbours": [{"atoms": "Si2–N6", "group": "NH₂(Si), which leaves", "length_ang": 2.052, "bond_order": 0.4, "charge": -0.97, "hydrogen_bonds_accepted": 0}, {"atoms": "Si2–N1", "group": "NH₂", "length_ang": 1.788, "bond_order": 0.65, "charge": -0.91, "hydrogen_bonds_accepted": 1, "angle_from_the_leaving_atom": 90}, {"atoms": "Si2–N3", "group": "NH₃", "length_ang": 1.927, "bond_order": 0.47, "charge": -0.77, "hydrogen_bonds_accepted": 0, "angle_from_the_leaving_atom": 174}, {"atoms": "Si2–N4", "group": "NH(Si)", "length_ang": 1.728, "bond_order": 0.8, "charge": -1.18, "hydrogen_bonds_accepted": 0, "angle_from_the_leaving_atom": 80}, {"atoms": "Si2–O13", "group": "OH", "length_ang": 1.643, "bond_order": 0.76, "charge": -0.94, "hydrogen_bonds_accepted": 0, "angle_from_the_leaving_atom": 94}], "other_changing_bonds": [{"atoms": "N1–H17", "length_ang": 1.331, "bond_order": 0.39}, {"atoms": "O8–H17", "length_ang": 1.183, "bond_order": 0.46}]}, {"point": "intermediate 6", "what": "an adduct", "molecules": "Si₂H₁₁N₄O⁺ + H₂PO₄⁻ + 3 H₂O", "free_energy_at_25_C_kJ_per_mol": {"ωB97M-V": -85.0, "PBE0-D3(BJ)": -90.7, "r²SCAN-D4": -93.5, "LC-ωPBE-D3(BJ)": -92.7, "ωB97M-V in C-PCM": -71.1}, "energy_without_thermal_terms_by_ωB97M-V_kJ_per_mol": -160.8, "centre": "Si2", "centre's_charge": 1.75, "centre's_neighbours": [{"atoms": "Si2–N6", "group": "NH₂(Si), which leaves", "length_ang": 2.163, "bond_order": 0.33, "charge": -0.96, "hydrogen_bonds_accepted": 0}, {"atoms": "Si2–N1", "group": "NH₃", "length_ang": 1.914, "bond_order": 0.49, "charge": -0.78, "hydrogen_bonds_accepted": 0, "angle_from_the_leaving_atom": 172}, {"atoms": "Si2–N3", "group": "NH₂", "length_ang": 1.739, "bond_order": 0.77, "charge": -1.0, "hydrogen_bonds_accepted": 1, "angle_from_the_leaving_atom": 89}, {"atoms": "Si2–N4", "group": "NH(Si)", "length_ang": 1.728, "bond_order": 0.8, "charge": -1.18, "hydrogen_bonds_accepted": 0, "angle_from_the_leaving_atom": 77}, {"atoms": "Si2–O15", "group": "OH", "length_ang": 1.655, "bond_order": 0.71, "charge": -0.91, "hydrogen_bonds_accepted": 1, "angle_from_the_leaving_atom": 91}]}, {"point": "saddle 6", "what": "Between the two ends of its descents, Si2–N6 breaks.", "unstable_mode_per_cm": "121i", "that_mode_mostly_changes": ["Si2–N6"], "free_energy_at_25_C_kJ_per_mol": {"ωB97M-V": -83.0, "r²SCAN-D4": -90.3, "LC-ωPBE-D3(BJ)": -87.1, "ωB97M-V in C-PCM": -73.9}, "energy_without_thermal_terms_by_ωB97M-V_kJ_per_mol": -156.1, "centre": "Si2", "centre's_charge": 1.78, "centre's_neighbours": [{"atoms": "Si2–N6", "group": "NH₂(Si), which leaves", "length_ang": 2.445, "bond_order": 0.19, "charge": -1.0, "hydrogen_bonds_accepted": 0}, {"atoms": "Si2–N1", "group": "NH₂", "length_ang": 1.74, "bond_order": 0.76, "charge": -0.99, "hydrogen_bonds_accepted": 1, "angle_from_the_leaving_atom": 85}, {"atoms": "Si2–N3", "group": "NH₃", "length_ang": 1.874, "bond_order": 0.53, "charge": -0.78, "hydrogen_bonds_accepted": 0, "angle_from_the_leaving_atom": 173}, {"atoms": "Si2–N4", "group": "NH(Si)", "length_ang": 1.713, "bond_order": 0.81, "charge": -1.19, "hydrogen_bonds_accepted": 0, "angle_from_the_leaving_atom": 73}, {"atoms": "Si2–O13", "group": "OH", "length_ang": 1.629, "bond_order": 0.78, "charge": -0.93, "hydrogen_bonds_accepted": 0, "angle_from_the_leaving_atom": 88}]}, {"point": "the products' complex", "molecules": "Si₂H₁₄N₄O₂²⁺ + HPO₄²⁻ + 2 H₂O", "free_energy_at_25_C_kJ_per_mol": {"ωB97M-V": -147.3, "PBE0-D3(BJ)": -150.1, "r²SCAN-D4": -162.3, "LC-ωPBE-D3(BJ)": -158.0, "ωB97M-V in C-PCM": -124.0}, "energy_without_thermal_terms_by_ωB97M-V_kJ_per_mol": -244.6, "centre": "Si2", "centre's_charge": 1.79, "centre's_neighbours": [{"atoms": "Si2–N6", "group": "NH₃(Si), which leaves", "length_ang": 4.111, "bond_order": 0, "charge": -0.81, "hydrogen_bonds_accepted": 0}, {"atoms": "Si2–N1", "group": "NH₃", "length_ang": 1.932, "bond_order": 0.48, "charge": -0.78, "hydrogen_bonds_accepted": 0}, {"atoms": "Si2–N3", "group": "NH₃", "length_ang": 1.993, "bond_order": 0.43, "charge": -0.76, "hydrogen_bonds_accepted": 0}, {"atoms": "Si2–N4", "group": "NH(Si)", "length_ang": 1.746, "bond_order": 0.72, "charge": -1.18, "hydrogen_bonds_accepted": 0}, {"atoms": "Si2–O13", "group": "OH", "length_ang": 1.668, "bond_order": 0.72, "charge": -0.91, "hydrogen_bonds_accepted": 0}, {"atoms": "Si2–O14", "group": "OH", "length_ang": 1.651, "bond_order": 0.74, "charge": -0.93, "hydrogen_bonds_accepted": 1}]}], "barrier": {"at_25_C_kJ_per_mol": {"ωB97M-V": 9.2, "PBE0-D3(BJ)": 15.3, "r²SCAN-D4": 11.6, "LC-ωPBE-D3(BJ)": 12.3, "ωB97M-V in C-PCM": 18.2}, "range_over_the_methods_kJ_per_mol": 9.0, "that_range_as_percent_of_ωB97M-V's_barrier": 98, "by_ωB97M-V_it_runs": "from the reactants' complex to saddle 1", "its_parts_by_ωB97M-V_kJ_per_mol": {"energy_in_a_vacuum": 18.9, "the_continuum": -19.2, "zero_point_energy": 4.8, "thermal_enthalpy": -3.6, "minus_T_times_entropy": 8.3}, "the_same_rise_by_the_structures'_B3LYP-D4_kJ_per_mol": 15.4}, "rates": [{"celsius": 25, "barrier_by_ωB97M-V_kJ_per_mol": 9.2, "log10_of_the_rate_per_second_with_1_mol_per_L_of_etchant": {"ωB97M-V": 11.2, "PBE0-D3(BJ)": 10.1, "r²SCAN-D4": 10.8, "LC-ωPBE-D3(BJ)": 10.6, "ωB97M-V in C-PCM": 9.6}, "log10_of_the_dilute_rate_constant_from_the_separate_reactants_by_ωB97M-V_L_per_mol_s": "so high that the reactants' meeting would limit it"}, {"celsius": 80, "barrier_by_ωB97M-V_kJ_per_mol": 19.2, "log10_of_the_rate_per_second_with_1_mol_per_L_of_etchant": {"ωB97M-V": 10.0, "PBE0-D3(BJ)": 10.4, "r²SCAN-D4": 10.9, "LC-ωPBE-D3(BJ)": 10.9, "ωB97M-V in C-PCM": 8.5}}, {"celsius": 160, "barrier_by_ωB97M-V_kJ_per_mol": 35.8, "log10_of_the_rate_per_second_with_1_mol_per_L_of_etchant": {"ωB97M-V": 8.6, "PBE0-D3(BJ)": 9.4, "r²SCAN-D4": 9.4, "LC-ωPBE-D3(BJ)": 9.3, "ωB97M-V in C-PCM": 7.3}}], "net_reaction": {"about": "That bond's reaction with the neutral reagent, between separate molecules in the continuum with no explicit water, each at 1 mol/L but for water, which is pure. Against eight measured equilibria, ωB97M-V's net reactions are 28 kJ/mol (109%) too favourable for the four in which HF replaces a borate's OH, and 6 (47%) off on average for the rest.", "smiles": "N[Si]1(N)N[SiH2]N1 + O >> N[SiH2]N[Si](N)(N)O", "free_energy_at_25_C_kJ_per_mol": {"ωB97M-V": -87.9, "PBE0-D3(BJ)": -86.2, "r²SCAN-D4": -93.8, "LC-ωPBE-D3(BJ)": -84.6, "CCSD(T)": -86.2, "ωB97M-V in C-PCM": -89.8}, "energy_without_thermal_terms_by_ωB97M-V_kJ_per_mol": -125.0}, "other_saddles_or_held_points": {"about": "These are the structures' own B3LYP-D4 energies, with no thermal terms, above the reactants' complex. None is on the paths above.", "list": [{"between": ["the products' complex", "an adduct"], "is_a_saddle": true, "energy_kJ_per_mol": -79.3, "changing_bonds_ang": ["Si–N 2.39"]}, {"between": ["intermediate 5", "an adduct"], "is_a_saddle": true, "energy_kJ_per_mol": -77.4, "changing_bonds_ang": ["O–H 1.20", "O–H 1.21"]}, {"between": ["the products' complex", "intermediate 5"], "is_a_saddle": true, "energy_kJ_per_mol": -76.9, "changing_bonds_ang": ["Si–N 2.58"]}, {"between": ["an adduct", "an adduct"], "is_a_saddle": true, "energy_kJ_per_mol": -69.7, "changing_bonds_ang": ["N–H 1.34", "O–H 1.18", "O–H 1.04", "O–H 1.50"]}, {"between": ["intermediate 4", "an adduct"], "is_a_saddle": true, "energy_kJ_per_mol": -69.6, "changing_bonds_ang": ["N–H 1.29", "O–H 1.22"]}, {"between": ["an adduct", "an adduct"], "is_a_saddle": true, "energy_kJ_per_mol": -61.3, "changing_bonds_ang": ["O–H 1.10", "O–H 1.37"]}, {"between": ["an adduct", "an adduct"], "is_a_saddle": true, "energy_kJ_per_mol": -48.3, "changing_bonds_ang": ["Si–O 2.52"]}, {"between": ["an adduct", "an adduct"], "is_a_saddle": true, "energy_kJ_per_mol": -44.9, "changing_bonds_ang": ["Si–O 2.45"]}, {"between": ["an adduct", "an adduct"], "is_a_saddle": true, "energy_kJ_per_mol": -32.6, "changing_bonds_ang": ["O–H 1.26", "O–H 1.16"]}, {"between": ["an adduct", "an adduct"], "is_a_saddle": true, "energy_kJ_per_mol": -32.4, "changing_bonds_ang": ["Si–O 2.69"]}, {"between": ["the products' complex", "an adduct"], "is_a_saddle": true, "energy_kJ_per_mol": -30.4, "changing_bonds_ang": ["Si–N 2.01", "Si–O 2.77", "O–H 1.74"]}, {"between": ["intermediate 5", "an adduct"], "is_a_saddle": true, "energy_kJ_per_mol": -25.0, "changing_bonds_ang": ["Si–O 2.71"]}, {"between": ["an adduct", "an adduct"], "is_a_saddle": true, "energy_kJ_per_mol": -22.1, "changing_bonds_ang": ["N–H 1.47", "O–H 1.20", "O–H 1.10", "O–H 1.22"]}, {"between": ["intermediate 3", "an adduct"], "is_a_saddle": true, "energy_kJ_per_mol": -21.7, "changing_bonds_ang": ["N–H 1.37", "O–H 1.03", "O–H 1.15"]}, {"between": ["the products' complex", "an adduct"], "is_a_saddle": true, "energy_kJ_per_mol": -21.0, "changing_bonds_ang": ["Si–N 2.50", "O–H 1.07", "O–H 1.03", "O–H 1.39"]}, {"between": ["intermediate 6", "intermediate 2"], "is_a_saddle": true, "energy_kJ_per_mol": -15.2, "changing_bonds_ang": ["N–H 1.50", "O–H 1.24", "O–H 1.18", "O–H 1.09"]}, {"between": ["the products' complex", "an adduct"], "is_a_saddle": true, "energy_kJ_per_mol": -12.1, "changing_bonds_ang": ["Si–N 2.11", "O–H 1.47", "O–H 1.19", "O–H 1.23", "O–H 1.05"]}, {"between": ["intermediate 3", "an adduct"], "is_a_saddle": true, "energy_kJ_per_mol": -8.6, "changing_bonds_ang": ["Si–O 2.50"]}, {"between": ["an adduct", "an adduct"], "is_a_saddle": true, "energy_kJ_per_mol": -6.3, "changing_bonds_ang": ["N–H 1.25", "O–H 1.05", "O–H 1.27", "O–H 1.50"]}, {"between": ["intermediate 3", "an adduct"], "is_a_saddle": true, "energy_kJ_per_mol": -0.8, "changing_bonds_ang": ["Si–O 2.87"]}, {"between": ["intermediate 6", "intermediate 3"], "is_a_saddle": true, "energy_kJ_per_mol": 1.6, "changing_bonds_ang": ["N–H 1.57", "N–H 1.26", "O–H 1.05", "O–H 1.57", "O–H 1.25"]}, {"between": ["intermediate 6", "intermediate 1"], "is_a_saddle": true, "energy_kJ_per_mol": 7.0, "changing_bonds_ang": ["N–H 1.68", "O–H 1.21", "O–H 1.21", "O–H 1.03"]}, {"between": ["intermediate 1", "an adduct"], "is_a_saddle": true, "energy_kJ_per_mol": 11.4, "changing_bonds_ang": ["N–H 1.36", "O–H 1.16"]}, {"between": ["the reactants' complex", "an adduct"], "is_a_saddle": true, "energy_kJ_per_mol": 13.6, "changing_bonds_ang": ["Si–O 2.52"]}, {"between": ["the reactants' complex", "an adduct"], "is_a_saddle": true, "energy_kJ_per_mol": 15.7, "changing_bonds_ang": ["Si–O 2.57"]}]}, "starts_in_the_search": 25520, "series": ["Si(NH₂)₂ in a ring of NH and SiH₂, in which what changes is the ring's size", "Si(NH₂)₂–NH in the ring Si(NH₂)₂NH(SiH₂NH) with each etchant"], "structures_ang": {"the separate cluster": ["N -1.370 1.472 0.469", "Si -0.009 0.477 0.195", "N 1.315 1.422 0.716", "N 0.130 -1.154 0.803", "Si 0.036 -1.875 -0.768", "N -0.102 -0.263 -1.384", "H -2.292 1.193 0.141", "H -1.432 2.076 1.285", "H 1.346 2.427 0.559", "H 2.249 1.024 0.769", "H 0.429 -1.512 1.703", "H 1.241 -2.639 -1.189", "H -1.138 -2.753 -1.020", "H -0.403 0.104 -2.280"], "the reactants' complex": ["N -2.003 -0.469 -3.109", "Si -0.706 -0.250 -2.065", "N -1.356 0.927 -0.853", "N 0.068 -1.555 -1.193", "Si 1.624 -1.205 -1.953", "N 0.831 0.160 -2.685", "O -3.505 -0.321 0.394", "O 0.495 1.186 1.146", "P 0.505 0.129 2.232", "O 1.965 -0.008 2.851", "O 0.184 -1.289 1.561", "O -0.433 0.313 3.389", "O 4.037 0.313 1.245", "O 2.626 2.168 -0.158", "O -3.023 -0.295 3.066", "H -2.970 -0.311 -2.834", "H -1.930 -1.029 -3.955", "H -2.216 0.540 -0.379", "H -1.615 1.833 -1.262", "H -0.329 -2.492 -1.117", "H 2.702 -0.879 -0.999", "H 2.093 -2.259 -2.882", "H 1.171 0.942 -3.235", "H -4.369 0.099 0.266", "H -3.356 -0.320 1.376", "H -0.653 1.106 -0.085", "H 2.736 0.060 2.206", "H 0.184 -1.316 0.559", "H 4.203 -0.450 0.671", "H 3.650 1.006 0.649", "H 2.783 3.067 0.166", "H 1.813 1.855 0.320", "H -3.151 -1.168 3.466", "H -2.056 -0.088 3.197"], "saddle 1": ["N -2.171 -0.210 -2.829", "Si -0.927 -0.082 -1.699", "N -1.344 1.313 -0.599", "N -0.075 -1.376 -0.895", "Si 1.354 -1.170 -1.907", "N 0.598 0.302 -2.443", "O -2.850 -0.930 -0.148", "O 0.329 1.422 1.529", "P 0.651 0.300 2.496", "O 2.096 0.520 3.132", "O 0.820 -1.063 1.678", "O -0.317 0.101 3.627", "O 3.901 0.814 1.193", "O 2.092 2.110 -0.414", "O -2.679 -0.790 2.588", "H -3.133 -0.414 -2.573", "H -1.956 -0.483 -3.785", "H -1.174 2.210 -1.071", "H -0.751 1.324 0.281", "H -0.509 -2.262 -0.642", "H 2.612 -1.000 -1.149", "H 1.542 -2.222 -2.934", "H 0.799 0.894 -3.245", "H -2.733 -0.917 0.836", "H -3.064 -1.850 -0.363", "H -2.329 1.307 -0.312", "H 2.815 0.624 2.437", "H 0.448 -1.073 0.745", "H 4.139 -0.053 0.829", "H 3.344 1.242 0.494", "H 1.718 1.624 -1.174", "H 1.447 1.925 0.315", "H -1.829 -0.486 3.002", "H -2.866 -1.647 3.000"], "intermediate 1": ["N 1.432 -0.883 -0.505", "Si 0.075 0.184 -1.214", "N 0.370 0.693 -2.811", "N -1.085 -1.197 -1.545", "Si -2.405 -0.402 -0.757", "N -1.199 0.669 -0.086", "O -0.630 -3.415 0.073", "O -0.625 -2.680 2.600", "P -0.008 -1.273 3.037", "O 0.051 -1.250 4.528", "O -1.077 -0.166 2.579", "O 1.277 -1.031 2.264", "O 1.937 1.542 1.870", "O 0.213 4.026 -1.202", "O 1.181 1.638 -0.618", "H 1.421 -1.820 -0.919", "H -0.577 3.949 -1.762", "H -0.095 0.262 -3.603", "H 1.009 1.435 -3.076", "H -1.145 -1.670 -2.446", "H -3.133 -1.211 0.250", "H -3.408 0.250 -1.638", "H -1.325 1.626 0.238", "H 0.230 -3.784 -0.179", "H 1.339 -1.010 0.537", "H 2.366 -0.493 -0.668", "H -0.771 -2.632 -0.536", "H -1.034 0.087 1.611", "H 1.391 2.094 2.451", "H 1.711 0.602 2.114", "H -0.592 -2.903 1.618", "H 0.833 4.561 -1.722", "H 1.446 1.655 0.362", "H 0.826 2.549 -0.846"], "saddle 2": ["N -0.540 2.409 -0.354", "Si -0.061 0.734 -1.296", "N 1.556 0.832 -0.632", "N -0.705 1.367 -2.790", "Si -0.332 -0.001 -3.774", "N 0.225 -0.776 -2.332", "O 1.821 -1.044 1.383", "O 0.619 -0.020 3.472", "P -0.471 1.049 3.040", "O 0.135 2.290 2.473", "O -1.156 1.424 4.433", "O -1.517 0.369 2.155", "O -1.170 -0.041 -0.198", "O -1.363 -2.544 -0.934", "O 0.568 -3.448 0.827", "H -1.548 2.589 -0.401", "H -0.085 3.212 -0.797", "H 2.297 0.482 -1.238", "H 1.871 1.699 -0.198", "H -1.208 2.230 -2.970", "H -1.505 -0.625 -4.443", "H 0.702 0.208 -4.825", "H 1.097 -1.300 -2.290", "H 1.727 -0.360 0.647", "H 2.775 -1.154 1.518", "H 1.106 -0.434 2.687", "H -0.280 2.434 0.651", "H -1.619 0.692 4.875", "H -1.318 0.179 0.915", "H -1.340 -1.021 -0.371", "H -0.794 -2.110 -1.631", "H -0.713 -2.960 -0.317", "H 0.205 -3.764 1.668", "H 1.021 -2.599 1.047"], "intermediate 2": ["N 0.960 1.761 0.202", "Si 0.858 0.063 -0.272", "N 1.439 -0.422 1.556", "N -0.639 -0.880 -0.008", "Si -1.107 -0.899 -1.693", "N 0.061 0.352 -1.923", "O 2.177 -3.474 -0.628", "O -3.085 2.339 0.011", "P -2.519 2.038 1.450", "O -1.093 2.680 1.542", "O -3.435 2.536 2.503", "O -2.352 0.472 1.573", "O -1.462 2.651 -1.953", "O 1.003 -3.322 1.850", "O 2.276 -0.687 -0.806", "H 0.997 2.406 -0.588", "H 1.712 2.011 0.846", "H 2.404 -0.141 1.757", "H 1.380 -1.442 1.726", "H -0.665 -1.694 0.606", "H -0.853 -2.191 -2.381", "H -2.518 -0.514 -1.938", "H 0.581 0.515 -2.784", "H 2.250 -2.498 -0.729", "H 1.552 -3.748 -1.316", "H -2.412 2.461 -0.753", "H 0.851 0.019 2.270", "H -0.299 2.271 0.978", "H -0.865 1.839 -1.950", "H -0.874 3.403 -1.780", "H 1.424 -3.500 0.974", "H 1.543 -3.807 2.493", "H -1.710 0.008 0.925", "H 2.423 -0.606 -1.760"], "saddle 3": ["N 0.927 1.761 0.217", "Si 0.832 0.035 -0.207", "N 1.339 -0.383 1.684", "N -0.672 -0.886 0.070", "Si -1.114 -0.968 -1.620", "N 0.088 0.247 -1.876", "O 1.952 -3.457 -1.014", "O -3.061 2.450 -0.109", "P -2.527 2.161 1.350", "O -1.080 2.718 1.448", "O -3.455 2.717 2.364", "O -2.457 0.584 1.511", "O -1.388 2.573 -2.072", "O 1.243 -3.319 1.671", "O 2.258 -0.676 -0.754", "H 1.006 2.364 -0.604", "H 1.686 2.016 0.854", "H 2.244 -0.007 1.985", "H 1.378 -1.411 1.819", "H -0.747 -1.651 0.739", "H -0.877 -2.290 -2.255", "H -2.511 -0.560 -1.904", "H 0.654 0.334 -2.718", "H 2.064 -2.484 -1.092", "H 1.208 -3.671 -1.598", "H -2.373 2.493 -0.862", "H 0.644 -0.024 2.347", "H -0.234 2.259 0.885", "H -0.810 1.751 -2.014", "H -0.783 3.320 -1.949", "H 1.491 -3.464 0.726", "H 1.877 -3.846 2.180", "H -1.793 0.087 0.926", "H 2.990 -0.772 -0.126"], "intermediate 3": ["N 1.410 -0.445 0.268", "Si 0.537 1.039 0.978", "N 1.187 0.449 2.759", "N 1.460 2.503 1.120", "Si 0.936 3.239 -0.352", "N 0.059 1.768 -0.666", "O -2.705 -0.223 -0.460", "O 0.594 0.575 -2.978", "P -0.212 -0.797 -3.098", "O 0.139 -1.660 -1.898", "O -1.765 -0.391 -2.996", "O 0.019 -1.362 -4.461", "O -0.966 0.603 1.518", "O -1.419 -2.557 0.049", "O 0.390 -2.429 2.154", "H 2.382 -0.232 0.014", "H 1.424 -1.244 0.924", "H 2.205 0.491 2.865", "H 0.792 1.039 3.498", "H 2.124 2.787 1.834", "H 2.022 3.542 -1.319", "H 0.097 4.457 -0.215", "H -0.935 1.822 -0.893", "H -3.670 -0.181 -0.378", "H -2.443 -1.143 -0.202", "H 0.459 1.044 -2.066", "H 0.947 -0.816 -0.597", "H 0.897 -0.517 2.959", "H -2.111 -0.271 -2.069", "H -1.662 0.506 0.831", "H -0.849 -2.307 -0.734", "H -1.820 -3.410 -0.176", "H 0.771 -3.301 2.330", "H -0.293 -2.576 1.457"], "saddle 4": ["N 1.823 2.330 1.994", "Si 1.292 0.629 1.148", "N -0.492 1.151 1.276", "N 0.820 -1.114 0.566", "Si 1.697 -1.851 1.899", "N 2.009 -0.248 2.455", "O -2.980 2.634 -1.224", "O -2.287 -2.051 -2.006", "P -2.416 -1.075 -0.733", "O -3.876 -0.968 -0.419", "O -1.709 0.247 -1.073", "O -1.614 -1.756 0.430", "O 0.277 -2.487 -2.687", "O 0.591 0.210 -2.409", "O 1.919 1.214 -0.259", "H 1.489 2.432 2.959", "H 1.506 3.157 1.477", "H -0.659 2.150 1.434", "H -0.993 0.891 0.386", "H -0.981 0.652 2.030", "H 2.878 -2.646 1.487", "H 0.849 -2.677 2.791", "H 2.464 0.102 3.293", "H -2.562 1.737 -1.175", "H 2.846 2.398 2.036", "H -0.312 0.270 -1.982", "H 1.573 0.810 -1.094", "H 1.122 -1.365 -0.379", "H 0.530 -1.531 -2.710", "H 0.389 -2.806 -3.595", "H 0.560 0.783 -3.190", "H -1.346 -2.251 -2.275", "H -3.901 2.488 -0.963", "H -0.504 -1.457 0.509"], "intermediate 4": ["N 2.347 -2.512 0.401", "Si 0.660 -1.626 0.060", "N 1.527 -0.303 -0.874", "N -1.142 -0.894 -0.476", "Si -1.492 -2.407 -1.364", "N 0.050 -2.961 -0.845", "O -3.250 0.837 1.049", "O -0.079 4.076 -1.244", "P -0.617 2.671 -0.592", "O -0.315 1.564 -1.608", "O 0.213 2.555 0.686", "O -2.109 2.823 -0.332", "O 0.524 -1.275 1.643", "O -0.851 0.806 2.454", "O 2.665 1.558 0.915", "H 3.013 -1.912 0.900", "H 2.206 -3.334 1.000", "H 2.087 -0.659 -1.658", "H 0.869 0.434 -1.259", "H -1.073 -0.014 -1.028", "H -1.649 -2.172 -2.813", "H -2.667 -3.111 -0.812", "H -0.521 4.289 -2.081", "H -2.886 1.602 0.515", "H -4.051 1.173 1.477", "H -1.776 -0.678 0.302", "H 1.778 2.009 0.817", "H 0.525 -3.841 -1.033", "H -0.071 -0.524 1.954", "H 2.167 0.244 -0.251", "H -0.439 1.489 1.858", "H 3.312 2.184 0.560", "H 2.823 -2.850 -0.443", "H -1.778 0.759 2.124"], "intermediate 5": ["N 1.281 -0.774 -0.588", "Si 0.655 0.944 -0.826", "N 2.368 1.636 -0.305", "N 0.684 1.661 -2.389", "Si -0.791 1.130 -3.095", "N -1.089 0.213 -1.592", "O -0.815 -2.665 -1.179", "O -1.437 -0.026 1.996", "P -0.799 -1.407 2.206", "O 0.721 -1.345 2.018", "O -1.081 -1.827 3.760", "O -1.463 -2.511 1.409", "O -0.041 1.567 0.508", "O -3.397 0.425 0.219", "O 2.595 0.556 2.392", "H 0.724 -1.509 -1.063", "H 1.187 -1.028 0.442", "H 3.151 1.383 -0.919", "H 2.595 1.313 0.659", "H 1.405 2.275 -2.760", "H -0.669 0.240 -4.268", "H -1.818 2.166 -3.327", "H -1.925 0.473 -1.037", "H -0.737 -3.587 -1.464", "H -1.066 -2.684 -0.212", "H -1.142 -0.813 -1.693", "H 2.262 -0.912 -0.854", "H 2.347 2.661 -0.268", "H 1.855 -0.107 2.359", "H -0.631 0.977 1.081", "H -2.738 0.229 0.938", "H -3.763 1.292 0.446", "H -0.723 -1.185 4.394", "H 2.294 1.238 3.011"], "saddle 5": ["N 1.223 -0.971 -0.308", "Si 0.790 0.603 -1.038", "N 2.573 1.279 -0.757", "N 0.808 0.873 -2.745", "Si -0.722 0.284 -3.248", "N -1.060 -0.124 -1.547", "O -1.277 -2.822 -0.434", "O 0.610 -0.863 2.126", "P -0.905 -0.625 2.458", "O -1.746 -1.802 2.029", "O -0.943 -0.485 4.070", "O -1.360 0.730 1.950", "O 0.191 1.704 0.024", "O -3.301 0.954 0.079", "O 2.774 0.906 2.179", "H 0.718 -1.779 -0.680", "H 0.886 -0.947 0.980", "H 3.307 0.795 -1.286", "H 2.810 1.214 0.251", "H 1.565 1.284 -3.285", "H -0.711 -0.916 -4.112", "H -1.671 1.286 -3.779", "H -1.841 0.386 -1.099", "H -2.043 -3.355 -0.692", "H -1.484 -2.486 0.479", "H -1.220 -1.123 -1.323", "H 2.219 -1.206 -0.328", "H 2.636 2.271 -1.009", "H 1.974 0.349 2.314", "H -0.446 1.386 0.722", "H -2.657 0.879 0.829", "H -3.505 1.899 0.019", "H -0.764 -1.319 4.535", "H 2.572 1.741 2.627"], "intermediate 6": ["N 1.627 1.998 -0.237", "Si 1.207 0.231 -0.839", "N -0.040 0.776 -1.922", "N 2.837 -0.179 -1.242", "Si 2.776 -1.770 -1.872", "N 1.009 -1.760 -1.661", "O -0.568 -2.683 0.959", "O -2.934 -1.452 0.847", "P -2.877 0.121 0.566", "O -1.694 0.708 1.331", "O -2.575 0.274 -0.995", "O -4.232 0.675 0.851", "O -0.812 3.186 0.696", "O -1.093 -0.136 3.870", "O 0.660 -0.286 0.635", "H 2.047 2.586 -0.965", "H 0.787 2.507 0.118", "H -0.080 1.775 -2.127", "H -0.164 0.268 -2.797", "H 3.644 0.422 -1.092", "H 3.422 -2.820 -1.055", "H 3.153 -1.922 -3.294", "H 0.617 -2.432 -0.993", "H -0.400 -3.127 1.804", "H 0.010 -1.881 0.958", "H -2.049 -1.920 0.888", "H -1.615 0.449 -1.262", "H 2.297 1.973 0.540", "H -1.207 2.324 0.984", "H -0.749 3.720 1.502", "H -1.903 -0.090 4.398", "H -1.363 0.171 2.972", "H 0.452 -1.841 -2.517", "H -0.190 0.138 0.949"], "saddle 6": ["N 0.419 0.109 -1.594", "Si -0.053 1.483 -0.635", "N -1.470 2.049 -1.721", "N 0.872 2.924 -0.583", "Si 2.265 2.688 0.402", "N 1.959 0.988 0.663", "O 1.098 -0.940 2.907", "O -1.220 -1.316 1.554", "P -1.390 -2.347 0.458", "O -2.672 -2.301 -0.314", "O -0.126 -2.288 -0.516", "O -1.268 -3.825 1.071", "O -0.936 1.160 0.695", "O 2.347 -2.555 0.969", "O -3.050 -0.271 -2.101", "H 1.424 -0.034 -1.692", "H 0.047 -1.362 -0.922", "H -2.131 1.251 -1.881", "H -2.013 2.799 -1.279", "H 0.570 3.792 -1.023", "H 2.250 3.459 1.668", "H 3.545 2.920 -0.305", "H 2.617 0.320 0.256", "H 0.218 -1.112 2.485", "H 1.020 -1.269 3.815", "H 1.712 0.650 1.596", "H 0.004 0.056 -2.527", "H -1.181 2.398 -2.643", "H 1.578 -2.559 0.368", "H -1.028 0.227 1.039", "H -0.503 -3.948 1.659", "H 2.028 -2.009 1.721", "H -4.009 -0.140 -2.153", "H -2.923 -0.997 -1.438"], "the products' complex": ["N 0.594 2.301 0.426", "Si -1.068 1.479 -0.117", "N -2.807 0.727 -0.736", "N -1.094 0.386 1.244", "Si 0.026 -0.321 2.317", "N 0.724 -1.827 1.546", "O -0.310 -1.819 -1.928", "O 2.815 0.614 0.370", "P 2.744 -0.147 -0.946", "O 2.132 -1.541 -0.779", "O 4.271 -0.478 -1.434", "O 2.077 0.673 -2.048", "O -1.757 2.990 0.039", "O -0.466 0.996 -1.577", "O -1.506 -3.022 0.202", "H 0.515 2.748 1.344", "H 0.821 3.057 -0.228", "H -3.586 0.837 -0.078", "H -2.728 -0.277 -0.931", "H -2.000 -0.070 1.367", "H -0.674 -0.846 3.505", "H 1.167 0.536 2.659", "H -0.061 -2.427 1.204", "H -2.295 -2.513 0.445", "H 0.613 -1.785 -1.560", "H 1.327 -1.655 0.683", "H -1.159 -2.581 -0.618", "H 1.440 1.679 0.449", "H -2.700 3.104 -0.137", "H -3.103 1.162 -1.616", "H 4.797 0.325 -1.584", "H -0.563 -0.873 -1.926", "H 1.285 -2.389 2.199", "H 0.529 0.958 -1.754"]}, "run_times": ["search by a learned potential (OrbMol-v2) plus a model of solvation, 3 runs (34 atoms): 822 to 1,379 s each on 32 vCPUs (AMD EPYC).", "convergence of saddles, with the descents to their ends, by B3LYP-D4 in C-PCM water, in PySCF, 62 runs (34 atoms): 147 to 4,379 s each on 16 vCPUs (AMD EPYC, Intel Xeon).", "relaxation of the lowest candidates by B3LYP-D4 in C-PCM water, in PySCF, 16 runs (34 atoms): 103 to 1,016 s each on 16 vCPUs (AMD EPYC, Intel Xeon).", "vibrations by B3LYP-D4 in C-PCM water, in PySCF, 14 runs (34 atoms): 896 to 2,201 s each on 32 vCPUs (AMD EPYC, Intel Xeon).", "def2-TZVPD single points in PySCF, in four functionals in SMD water, and in ωB97M-V also in C-PCM and a vacuum, 23 runs (34 atoms): 843 to 1,466 s each on 8 vCPUs (AMD EPYC, Intel Xeon).", "search by a learned potential (OrbMol-v2) plus a model of solvation, 3 runs (14 to 20 atoms): 133 to 636 s each on 16 vCPUs (AMD EPYC, Intel Xeon).", "relaxation of the lowest candidates by B3LYP-D4 in C-PCM water, in PySCF, 3 runs (3 to 17 atoms): 17 to 158 s each on 4 vCPUs (AMD EPYC, Intel Xeon).", "vibrations by B3LYP-D4 in C-PCM water, in PySCF, 3 runs (14 to 20 atoms): 101 to 343 s each on 16 vCPUs (AMD EPYC).", "relaxation of the lowest candidates by B3LYP-D4 in C-PCM water, in PySCF (20 atoms): 182 s on 8 vCPUs (AMD EPYC).", "search by a learned potential (OrbMol-v2) plus a model of solvation (3 atoms): 10 s on 4 vCPUs (AMD EPYC).", "vibrations by B3LYP-D4 in C-PCM water, in PySCF (3 atoms): 7 s on 4 vCPUs (AMD EPYC).", "def2-TZVPD single points in PySCF, in four functionals in SMD water, and in ωB97M-V also in C-PCM and a vacuum, 4 runs (3 to 20 atoms): 18 to 464 s each on 4 vCPUs (AMD EPYC, Intel Xeon)."]}